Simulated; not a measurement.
{"formula": "Ca4Zn3Ge", "space_group": "R-3m", "property": "plasma frequency and Fermi velocity", "method": {"name": "r²SCAN", "program": "The DFT code and BoltzTraP2 26.3.1", "known_error": "In our tests on 28 metals, its plasma frequencies missed the measured ones by 13% in the median and were mostly too high, most of all in the magnets Fe and FeSn, at 1.7 and 2.6 times the measured."}, "notes": ["BoltzTraP2 interpolated the bands from 826 irreducible k-points. The sums over the Fermi surface are at 300 K, without spin–orbit coupling. The plasma frequency is Drude's, unscreened. All electrons are taken to have one mean free path λ, which isn't calculated. Correlations that make electrons heavier are left out."], "values": {"plasma_frequency_eV": 4.67, "rms_fermi_velocity_1e5_m_per_s": 5.61, "resistivity_times_mean_free_path_1e-16_ohm_m2": 13.3, "lowest_plasma_frequency_eV": 4.51, "highest_plasma_frequency_eV": 4.75, "resistivity_times_mean_free_path_along_best_axis_1e-16_ohm_m2": 12.9, "resistivity_times_mean_free_path_along_worst_axis_1e-16_ohm_m2": 14.4}, "structure": {"cell": {"a": 5.131, "c": 25.344}, "sites": [["Ca", "6c", 0, 0, 0.1272], ["Ca", "6c", 0, 0, 0.3776], ["Zn", "3a", 0, 0, 0], ["Zn", "6c", 0, 0, 0.2564], ["Ge", "3b", 0, 0, 0.5]], "relaxed_in": "r²SCAN", "starting_structure": "a calculated one from the Alexandria database"}, "ground_state": {"method": "r²SCAN", "program": "dft", "energy_above_hull_meV_per_atom": 99, "magnetic_order": "none"}, "notes_on_the_results": {"notes": ["The plasma frequency is 4.75 eV in the ab plane and 4.51 along c, with a root mean square of 4.67. On their own k-mesh, these sums have 0.64 states per eV and atom at the Fermi level.", "The resistivity times λ is 12.9 × 10⁻¹⁶ Ω m² in the ab plane and 14.4 along c, with a harmonic mean of 13.3."]}, "run_times": {"this_property": ["r²SCAN single point with band energies (8 atoms, 256 k-points, bands at 58 k-points): 18 s on 4 vCPUs (AMD EPYC).", "r²SCAN single point with band energies, 6 runs (8 atoms, 256 k-points): from 8 s (bands at 132 k-points) to 16 s (bands at 826 k-points) on 16 vCPUs, summing to 66 s.", "BoltzTraP2, band interpolation and Boltzmann transport, 4 runs (8 atoms, 5 bands): from 4 s (132 irreducible k-points) to 9 s (826 irreducible k-points) on 4 vCPUs (AMD EPYC), summing to 23 s.", "Together these used 20 vCPU-minutes."]}}